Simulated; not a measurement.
{"formula": "CuNiPdO4", "space_group": "Imma", "property": "relaxed structure and formation energy", "method": {"name": "r²SCAN+U (U = 2.4 eV on Ni)", "program": "dft", "known_error": "On oxides and halides with a U in our tests, it missed measured formation enthalpies by 0.03 eV per atom and volumes by 1% on average. Its competing phases and elements may have used any of our builds. Put on one zero, their energies agreed within 0.13 meV per atom in nine of ten, but about one magnetic run in fifty ended in another state."}, "notes": ["A learned potential took the relaxation's first steps, and DFT finished it. No distortion of lower symmetry was looked for, except any that an order of spins or orbitals brings, so the crystal may be unstable against one.", "The hull is built from a list of measured and predicted phases of these elements, in the same method. Most of those were relaxed by a learned potential and then loosely by DFT, which in a few left the potential's cell as it was.", "The energies of the metals with a U, and of O₂, F₂ and Cl₂, each have a shift that is fitted to measured formation enthalpies.", "The states at the Fermi level are averaged over about 0.1 eV.", "A label such as O1 counts that element's sites, in the structure's order.", "The formation energy is relative to fcc Cu, Ni's fitted energy, fcc Pd (ferromagnetic in r²SCAN, unlike the real metal; the moments lower that metal by about 10 meV per Pd atom) and O₂'s fitted energy.", "Our list of phases has no other structure of this formula, so none was compared.", "r²SCAN binds monovalent Cu in oxides too weakly against divalent Cu and the metal, by about 0.1 eV for each Cu atom in our test against measurement. So it makes Cu₂O unstable against CuO and Cu, though the real one is stable.", "r²SCAN+U can choose the wrong magnetic order, or give one to a crystal that really has none."], "caution": "Some of these results are doubtful; see the notes after them.", "values": {"formation_energy_eV_per_atom": -0.838, "energy_above_hull_meV_per_atom": 18, "band_gap_eV": 0.0, "states_at_fermi_level_per_eV_per_atom": 0.35, "unenhanced_sommerfeld_coefficient_mJ_per_K2_per_mol_of_atoms": 0.83, "density_g_per_cm3": 6.56, "volume_Å3_per_atom": 10.58, "magnetic_order": "ferrimagnetic", "kind_of_order_is_decided_in_this_method": true, "net_moment_μB_per_formula_unit": 1.0, "dimensions_of_bonding": 3, "is_polar": false, "nearest_neighbours_Å": {"Cu–O": 1.93, "Ni–O": 2.0, "Pd–O": 2.01}, "neighbours": {"Cu": "4 O (2 at 1.93 and 2 at 2.00 Å) [CuO₄ tetrahedron, angles 100 to 112°]", "Ni": "6 O (4 at 2.00 and 2 at 2.08 Å) [NiO₆ octahedron, angles 84 to 96°]", "Pd": "6 O (2 at 2.01 and 4 at 2.02 Å) [PdO₆ octahedron, angles 85 to 95°]", "O1": "1 Cu at 1.93 Å, 2 Ni at 2.00 Å and 1 Pd at 2.01 Å", "O2": "1 Cu at 2.00 Å, 2 Pd at 2.02 Å and 1 Ni at 2.08 Å"}, "shortest_distances_of_other_pairs_Å": {"Ni–Ni": 2.91, "Pd–Pd": 2.96, "Ni–Pd": 2.99, "Cu–Pd": 3.43, "Cu–Ni": 3.43, "Cu–Cu": 3.46}, "lowest_mixture_of_other_formulas": [{"formula": "NiPdO3", "space_group": "R-3", "share_of_atoms": 0.714, "formation_energy_eV_per_atom": -0.86, "structure_is_by_analogy": true}, {"formula": "CuO", "space_group": "C2/c", "share_of_atoms": 0.286, "formation_energy_eV_per_atom": -0.845, "structure_is_from": "the Materials Project"}], "energy_above_that_mixture_meV_per_atom": 18}, "structure": {"cell": {"a": 5.814, "b": 5.922, "c": 8.608}, "sites": [["Cu", "4e", 0, 0.25, 0.6408], ["Ni", "4c", 0.25, 0.25, 0.25], ["Pd", "4a", 0, 0, 0], ["O", "8h", 0, 0.0194, 0.2333], ["O", "8i", 0.2355, 0.25, 0.0086]], "relaxed_in": "r²SCAN+U (U = 2.4 eV on Ni)", "before_relaxation": {"source": "a calculated one from the Alexandria database", "space_group": "Imma", "cell": {"a": 5.89, "b": 6.044, "c": 8.627}, "sites": [["Cu", "4e", 0, 0.25, 0.6403], ["Ni", "4c", 0.25, 0.25, 0.25], ["Pd", "4a", 0, 0, 0], ["O", "8h", 0, 0.0223, 0.2361], ["O", "8i", 0.2353, 0.25, 0.0061]]}}, "notes_on_the_results": {"notes": ["In a separate calculation of its elastic constants at 0 K, a strain lowered the structure's energy, so it came out mechanically unstable. These values are for it undistorted.", "Through its 4 O, Cu shares corners with 6 Ni and 6 Pd. Through its 6 O, Ni shares edges with 2 Ni and 4 Pd, and corners with 6 Cu. Through its 6 O, Pd shares edges with 4 Ni and 2 Pd, and corners with 6 Cu.", "The relaxed crystal is itself among the listed phases, one from Alexandria.", "Occupations of the d shells' natural orbitals, out of 1 for each spin, with U = 2.4 eV on Ni: Ni, majority 1.00 × 3, 0.98, 0.91 and minority 1.00, 0.99 × 2, 0.20, 0.16.", "The electrons with a U may settle in several states, and this is the lowest that a search found in this cell.", "The crystal comes out as a metal with its U, which suits insulators: a U favours moments, and an order of charges or orbitals that would open a gap can be missed."]}, "run_times": {"relaxation_and_ground_state": ["The learned potential PET-OMat, first guess at the structure, which DFT may not use (14 atoms): 12 s on 4 vCPUs (Intel Xeon).", "r²SCAN+U single point, 2 runs (14 atoms, spin-polarised): 21 s (4×4×4 k-mesh) and 48 s (200 k-points, light settings) on 4 vCPUs.", "r²SCAN+U single point, 2 runs (spin-polarised, light settings): 31 s (28 atoms, 100 k-points) and 60 s (56 atoms, 48 k-points) on 16 vCPUs (AMD EPYC).", "r²SCAN+U search for the lowest filling of the orbitals, 2 runs (14 atoms, 16 k-points, spin-polarised, light settings): 14 s each on 4 vCPUs (Intel Xeon).", "r²SCAN+U single point, 3 runs (14 atoms, spin-polarised): from 7 s to 18 s (both of those: 48 k-points, light settings) on 4 vCPUs, summing to 42 s.", "r²SCAN+U single point (14 atoms, 576 k-points, spin-polarised): 23 s on 16 vCPUs (Intel Xeon).", "r²SCAN+U relaxation (14 atoms, 300 k-points, spin-polarised, 7 steps): 48 s on 4 vCPUs (AMD EPYC 9R45).", "r²SCAN+U single point, 6 runs (14 atoms, light settings): from 15 s (200 k-points) to 25 s (192 k-points, spin-polarised) on 4 vCPUs (AMD EPYC), summing to 2.2 min.", "r²SCAN+U single point, 9 runs (spin-polarised): from 16 s (28 atoms, 100 k-points, light settings) to 59 s (28 atoms, 108 k-points, light settings) on 16 vCPUs (AMD EPYC), summing to 4.6 min.", "r²SCAN+U relaxation (28 atoms, 150 k-points, spin-polarised, 6 steps): 50 s on 16 vCPUs (AMD EPYC).", "r²SCAN+U single point with band energies (14 atoms, 576 k-points, bands at 254 k-points, spin-polarised): 4 s on one H100 GPU.", "r²SCAN+U single point with band energies (14 atoms, 576 k-points, bands at 15 k-points, spin-polarised): 19 s on 16 vCPUs (Intel Xeon).", "Together these used 2.4 vCPU-hours and 4 s of an H100."]}}